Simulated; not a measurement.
{"formula": "AgAlS2", "space_group": "I-42d", "property": "relaxed structure and ground state", "method": {"name": "PBE0", "program": "dft", "in_general": "The crystal is relaxed with density functional theory in a plane-wave PAW code, using PBE0, a hybrid functional with a quarter of exact exchange, with spin. DFT starts from a learned potential's guess (PET-MAD or PET-OMat) where that lies near the starting structure, and from the starting structure too where the guess goes far. A few collinear magnetic orders are tried wherever a moment survives, and the relaxation keeps the starting symmetry unless such an order lowers it. All this is at 0 K, for perfectly ordered crystals, without zero-point energy, spin–orbit coupling, a Hubbard U or long-range dispersion forces. Here r²SCAN relaxes each crystal first and searches its magnetic orders. PBE0 then relaxes it again on a coarser k-mesh, and its energy is corrected to the usual mesh by the change that r²SCAN shows between the two. In HSE06, where we tested it, that leaves an error of about 2 meV per atom in an insulator, and up to 20 in a metal. Where both functionals give a crystal no moments and a gap of over 0.15 eV, and r²SCAN shows that the coarser mesh displaces its structure, that is corrected in the same way."}, "structure": {"cell": {"a": 5.74, "c": 10.378}, "sites": [["Ag", "4a", 0, 0, 0], ["Al", "4b", 0, 0, 0.5], ["S", "8d", 0.2967, 0.25, 0.125]], "relaxed_in": "PBE0", "starting_structure": "a measured one from the Crystallography Open Database", "before_relaxation": {"space_group": "I-42d", "cell": {"a": 5.695, "c": 10.26}, "sites": [["Ag", "4a", 0, 0, 0], ["Al", "4b", 0, 0, 0.5], ["S", "8d", 0.3, 0.25, 0.125]]}}, "values": {"volume_Å3_per_atom": 21.37, "density_g_per_cm3": 3.86, "formation_energy_eV_per_atom": -0.92, "band_gap_eV": 3.84, "least_direct_gap_eV": 3.85, "magnetic_order": "none"}, "measured": ["Measured at an unlisted temperature: a = 5.695 Å and c = 10.260 Å (Hahn et al., Zeitschrift für anorganische und allgemeine Chemie, 1953; COD 1509153). The relaxed volume is 2.8% larger. In the measured cell, the relaxed fractional coordinates put every atom within 0.02 Å of its measured place."], "notes_on_the_results": {"notes": ["Relaxed AgAlS₂: space group I-42d, 8 atoms in the primitive cell, 21.37 Å³ per atom, 3.86 g/cm³", "Neighbours: Ag has 4 S at 2.58 Å [AgS₄ tetrahedron, angles 105 to 120°]. Al has 4 S at 2.26 Å [AlS₄ tetrahedron]. S has 2 Al at 2.26 Å (118° apart) and 2 Ag at 2.58 Å. The shortest Ag–Ag distance is 3.87 Å, Ag–Al 3.87 Å and Al–Al 3.87 Å.", "Formation energy: −0.920 eV per atom, from fcc Ag (space group Fm-3m), fcc Al (space group Fm-3m) and orthorhombic S₈ (space group Fddd).", "Magnetism: no moments.", "r²SCAN had relaxed the crystal to 21.24 Å³ per atom.", "Band gap (PBE0): 3.84 eV, indirect, from a point near k = (0.57, 0, 0) to Γ. The least direct gap is 3.85 eV, at Γ. On this structure r²SCAN's gap is 2.49 eV, and its least direct gap is 2.52 eV. Here k is in the reciprocal axes of the conventional cell."]}, "run_times": {"this_calculation": ["r²SCAN single point, 4 runs (8 atoms): from 5 s to 9 s (both of those: 245 k-points) on 4 vCPUs, summing to 25 s.", "r²SCAN relaxation (8 atoms, 75 k-points, 4 steps): 5 s on 4 vCPUs (AMD EPYC).", "PBE0 relaxation (8 atoms, 32 k-points, 4 steps): 67 s on 16 vCPUs (Intel Xeon).", "r²SCAN single point with band energies, 2 runs (8 atoms, 75 k-points): 8 s (bands at 30 k-points) and 11 s (bands at 39 k-points) on 4 vCPUs (Intel Xeon).", "PBE0 single point with band energies (8 atoms, 75 k-points, bands at 2 k-points): 16 s on 16 vCPUs (AMD EPYC).", "Together these used 25 vCPU-minutes."]}}